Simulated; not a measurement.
{"material": "amorphous SiO₂/largely crystalline HfO₂ with an oxide layer of 75% Ba and 25% Eu", "family": "dipole layers between amorphous silica and largely crystalline hafnia", "design": {"dopant": "Eu", "codopant": "Ba", "share": 75}, "added_cations_1e14_per_cm2": {"Ba": 5.44, "Eu": 1.81}, "method": "Learned potentials made this structure. NEP89 quenched the two films, and PET-MAD relaxed them, and then, with every mass set to 25 u, melted the middle of the stack at 5000 K, held it at 3200 K for 4.5 ps, cooled it to 1400 K in 9 ps and then to 100 K, and relaxed it. r²SCAN in VASP at 420 eV (PAW, Γ point, dipole correction) then relaxed it for up to 12 steps, towards 0.12 eV/Å. Atoms tagged 0 stayed where the potentials put them, and those tagged 2 moved as one body. A threshold shift is the vacuum step of a blank, which is the same stack with a layer of HfO₂, less this stack's. The learned potential is poor for open 4f shells, so it melted Y in place of Eu, and only the DFT relaxation tells the two apart. There Eu is trivalent, with its 4f electrons held in the core, so their levels are left out of the gap. Our DFT code has no PAW file of Eu, Gd or Yb with 4f in the core, so VASP calculated these cells. The undoped ones are our DFT code's.", "check_against_measurements": "This method missed its check: for six elements, differences between mean shifts were 0.32 V off, where 0.25 was allowed and predicting no change gives 0.44. That supports a large change's direction, and not its size. The other quantities are unchecked. No measured shift was compared for Ba. No measured shift was compared for Eu.", "limits": "There is no silicon channel, gate metal or fixed charge, and the layer was put at the interface by hand. The potentials have no explicit long-range electrostatics. PET-MAD's energies favour large dipoles more than r²SCAN's do, so it probably exaggerates differences between layers. The slab's free faces can set its gap. The melt's height is fixed by an assumed volume for each oxide, which the added thickness mostly repeats.", "note": "This is one small glass. Its step scatters from glass to glass by 0.6 to 1.2 V, depending on the layer, so only the mean of many is a prediction. A state's shares are of its weight inside VASP's PAW spheres, and another division would give other shares.", "zero_of_the_shifts": "The blank only adds HfO₂ to HfO₂, which should shift nothing, yet its vacuum step lies 0.26 ± 0.05 V from that of the stack with no layer, for an unknown cause. So the zero of these shifts is unsure by about that much, and those from the blank were mostly more negative than the measured ones.", "threshold_shift_of_all_cells_V": {"mean": -1.198, "standard_error": 0.086, "cells": 127, "mean_from_the_stack_with_no_layer": -0.934}, "r2SCAN": {"vacuum_step_hafnia_less_silica_eV": 0.947, "slab_gap_eV": 3.39, "highest_filled_state_shares": {"Si": 0.0, "O": 0.94, "Hf": 0.06, "Eu": 0.0, "Ba": 0.0}, "lowest_empty_state_shares": {"Si": 0.33, "O": 0.63, "Hf": 0.01, "Eu": 0.0, "Ba": 0.04}, "threshold_shift_V": -3.252, "largest_force_left_eV_per_angstrom": 0.187, "dopants": {"Ba": {"effective_coordination_number": 5.61, "oxygen_bond_angstrom": 2.7, "share_of_its_oxygens_on_Si": 0.61, "share_of_its_oxygens_on_Hf": 0.5}, "Eu": {"effective_coordination_number": 5.74, "oxygen_bond_angstrom": 2.309, "share_of_its_oxygens_on_Si": 0.27, "share_of_its_oxygens_on_Hf": 0.73}}, "Si_O_Si_bridges": 42, "oxygens_on_one_Si": 12, "O_O_bonds": 0}, "structure_from_the_learned_potentials": {"cell_angstrom": [10.5, 10.5, 30.0], "elements": "Si O Si Si Si O O Si O O Si O O O O O Si O Si O O O O Si O Si Si O O O O Si O O O Si Si Si O O O Si Si Si Si O Si O O O O O O Si O O Si O O O O O O O O O Si O O Si O O Hf Hf O O O O Hf O Hf O O O O O O O Hf O O O O Hf Hf O O O Hf Hf O O Hf Hf O O O Hf O O O O O O O Hf Hf O Hf O O O O O O O O Hf O Hf O Hf Hf O O Hf O Hf O Hf O Hf Hf O O O O Eu Ba O Ba O Ba O O Eu Ba O Ba O Ba", "tags": "00010100000110000111010101100011010000111011011010101100001101001110101121222121112211121121222212212221221122112221221111221112121121122122111111111111111111111", "positions_angstrom": [[4.517, 4.554, 6.353], [3.075, 4.313, 7.046], [4.161, 9.939, 6.37], [7.586, 7.603, 12.448], [8.043, 7.101, 6.435], [4.395, 0.647, 10.353], [4.951, 3.144, 5.696], [3.866, 0.668, 8.851], [1.1, 3.578, 8.713], [8.564, 9.489, 8.801], [5.426, 1.963, 6.713], [9.554, 0.314, 13.982], [9.481, 3.98, 13.287], [9.339, 2.092, 8.441], [1.422, 2.11, 6.605], [8.844, 5.83, 5.839], [1.598, 0.598, 7.186], [6.304, 6.628, 12.24], [3.714, 10.439, 11.708], [8.234, 8.071, 11.023], [9.036, 8.365, 6.497], [5.544, 4.132, 11.592], [6.899, 2.22, 7.279], [2.226, 5.898, 12.351], [2.257, 0.732, 8.664], [5.324, 5.673, 11.326], [9.129, 9.229, 10.307], [7.51, 6.721, 7.933], [4.508, 1.939, 8.067], [8.569, 0.456, 6.544], [1.373, 7.18, 11.869], [1.305, 8.706, 11.337], [5.689, 4.797, 7.46], [0.66, 0.227, 20.451], [2.621, 10.382, 6.15], [6.006, 6.187, 8.232], [9.541, 4.578, 6.554], [8.461, 1.982, 7.06], [3.66, 5.876, 11.567], [5.639, 6.105, 9.789], [0.194, 8.747, 10.161], [9.264, 9.726, 7.334], [6.352, 1.119, 16.067], [3.269, 5.269, 15.194], [1.624, 3.633, 7.16], [2.796, 9.237, 11.027], [10.201, 0.466, 12.511], [5.227, 0.574, 5.898], [8.671, 7.151, 13.556], [0.638, 4.596, 6.295], [5.34, 2.353, 15.961], [5.017, 7.252, 7.511], [3.014, 1.106, 12.476], [5.772, 9.589, 13.921], [9.304, 4.631, 8.188], [4.519, 5.859, 5.362], [5.155, 7.275, 5.884], [0.322, 10.137, 7.379], [7.157, 8.986, 13.248], [4.848, 9.711, 12.582], [6.736, 7.377, 5.501], [5.063, 8.664, 14.982], [4.384, 8.617, 5.463], [4.37, 9.854, 8.009], [0.783, 9.704, 12.525], [9.81, 3.667, 10.63], [10.438, 3.542, 12.14], [8.979, 3.137, 6.038], [3.044, 6.417, 16.364], [10.008, 3.449, 9.073], [6.339, 0.496, 14.52], [1.37, 4.496, 12.058], [3.64, 2.924, 23.118], [2.083, 1.782, 20.453], [8.884, 1.513, 22.633], [3.643, 1.552, 24.592], [1.893, 4.042, 22.816], [8.037, 9.079, 16.33], [0.142, 2.927, 23.114], [3.232, 0.152, 20.064], [5.573, 1.006, 20.533], [7.82, 1.787, 16.388], [5.389, 1.513, 22.632], [3.638, 6.811, 24.563], [5.633, 9.556, 19.601], [0.085, 8.065, 20.903], [6.606, 2.796, 20.852], [1.896, 9.298, 22.804], [5.264, 3.897, 19.655], [4.97, 1.94, 18.866], [7.141, 4.372, 24.637], [3.962, 4.389, 18.057], [3.638, 4.369, 24.638], [0.144, 8.182, 23.084], [5.389, 5.52, 24.202], [8.889, 4.039, 22.822], [9.331, 10.398, 18.619], [3.647, 9.608, 24.622], [8.894, 0.257, 24.21], [9.299, 1.136, 20.32], [5.389, 4.04, 22.826], [0.143, 4.372, 24.631], [7.144, 8.178, 23.088], [1.803, 9.016, 20.353], [0.14, 6.812, 24.556], [5.386, 6.767, 22.61], [0.247, 2.787, 20.948], [8.925, 7.038, 20.394], [5.398, 9.296, 22.807], [1.893, 6.771, 22.606], [0.14, 8.238, 15.322], [4.782, 5.111, 14.737], [7.138, 1.554, 24.594], [0.145, 9.609, 24.622], [0.143, 1.553, 24.583], [7.568, 9.592, 18.361], [3.645, 8.179, 23.086], [7.138, 6.812, 24.565], [9.007, 8.942, 14.693], [3.565, 8.207, 21.019], [9.085, 2.511, 18.95], [9.224, 5.212, 19.96], [8.885, 6.768, 22.607], [7.148, 9.609, 24.628], [4.504, 5.731, 20.122], [1.651, 2.541, 18.656], [7.16, 7.778, 21.07], [1.892, 5.52, 24.195], [7.854, 4.748, 15.819], [7.138, 2.926, 23.119], [7.482, 0.335, 20.288], [5.312, 7.57, 20.326], [8.891, 5.52, 24.197], [10.028, 4.067, 17.282], [1.453, 5.553, 19.126], [5.396, 0.258, 24.211], [1.897, 1.515, 22.631], [8.043, 3.589, 17.383], [8.893, 9.297, 22.805], [1.896, 0.258, 24.208], [8.036, 7.718, 18.715], [0.16, 4.069, 19.202], [3.158, 6.189, 18.412], [3.74, 2.806, 21.001], [4.781, 7.557, 18.331], [0.341, 1.935, 12.22], [9.181, 0.056, 11.275], [4.013, 9.759, 18.07], [3.321, 3.071, 10.925], [2.401, 6.056, 13.938], [6.728, 3.555, 13.877], [2.743, 0.43, 16.701], [10.328, 5.525, 15.223], [2.245, 8.355, 18.587], [6.017, 10.48, 17.168], [3.439, 2.562, 16.987], [0.065, 1.151, 16.837], [2.427, 3.937, 15.549], [2.476, 8.936, 14.906], [6.709, 4.533, 18.461], [6.23, 6.646, 16.369]]}, "structure_after_r2SCAN": {"cell_angstrom": [10.5, 10.5, 30.0], "elements": "Si O Si Si Si O O Si O O Si O O O O O Si O Si O O O O Si O Si Si O O O O Si O O O Si Si Si O O O Si Si Si Si O Si O O O O O O Si O O Si O O O O O O O O O Si O O Si O O Hf Hf O O O O Hf O Hf O O O O O O O Hf O O O O Hf Hf O O O Hf Hf O O Hf Hf O O O Hf O O O O O O O Hf Hf O Hf O O O O O O O O Hf O Hf O Hf Hf O O Hf O Hf O Hf O Hf Hf O O O O Eu Ba O Ba O Ba O O Eu Ba O Ba O Ba", "tags": "00010100000110000111010101100011010000111011011010101100001101001110101121222121112211121121222212212221221122112221221111221112121121122122111111111111111111111", "positions_angstrom": [[4.517, 4.554, 6.353], [3.075, 4.313, 7.046], [4.161, 9.939, 6.37], [7.527, 7.649, 12.466], [8.043, 7.101, 6.435], [4.383, 0.642, 10.354], [4.951, 3.144, 5.696], [3.866, 0.668, 8.851], [1.1, 3.578, 8.713], [8.564, 9.489, 8.801], [5.426, 1.963, 6.713], [9.45, 0.32, 13.976], [9.437, 4.089, 13.268], [9.339, 2.092, 8.441], [1.422, 2.11, 6.605], [8.844, 5.83, 5.839], [1.598, 0.598, 7.186], [6.26, 6.671, 12.206], [3.655, 10.455, 11.704], [8.191, 8.125, 11.046], [9.036, 8.365, 6.497], [5.531, 4.145, 11.608], [6.899, 2.22, 7.279], [2.189, 5.932, 12.335], [2.257, 0.732, 8.664], [5.297, 5.685, 11.327], [9.097, 9.263, 10.324], [7.51, 6.721, 7.933], [4.508, 1.939, 8.067], [8.569, 0.456, 6.544], [1.338, 7.192, 11.798], [1.256, 8.733, 11.334], [5.689, 4.797, 7.46], [0.473, 0.268, 20.491], [2.621, 10.382, 6.15], [6.006, 6.187, 8.232], [9.541, 4.578, 6.554], [8.461, 1.982, 7.06], [3.632, 5.881, 11.551], [5.621, 6.088, 9.775], [0.157, 8.782, 10.149], [9.264, 9.726, 7.334], [6.25, 1.17, 16.087], [3.191, 5.362, 15.183], [1.624, 3.633, 7.16], [2.741, 9.27, 11.0], [10.137, 0.492, 12.533], [5.227, 0.574, 5.898], [8.597, 7.199, 13.581], [0.638, 4.596, 6.295], [5.201, 2.367, 15.928], [5.017, 7.252, 7.511], [2.932, 1.143, 12.421], [5.687, 9.616, 13.963], [9.304, 4.631, 8.188], [4.519, 5.859, 5.362], [5.155, 7.275, 5.884], [0.322, 10.137, 7.379], [7.056, 9.021, 13.247], [4.742, 9.739, 12.63], [6.736, 7.377, 5.501], [4.982, 8.69, 15.026], [4.384, 8.617, 5.463], [4.37, 9.854, 8.009], [0.725, 9.73, 12.516], [9.803, 3.665, 10.624], [10.404, 3.583, 12.158], [8.979, 3.137, 6.038], [2.906, 6.473, 16.37], [10.008, 3.449, 9.073], [6.267, 0.518, 14.548], [1.344, 4.52, 12.044], [3.45, 2.967, 23.116], [1.899, 1.8, 20.487], [8.693, 1.556, 22.63], [3.452, 1.595, 24.59], [1.703, 4.085, 22.813], [7.95, 9.166, 16.376], [-0.049, 2.971, 23.111], [3.032, 0.181, 20.093], [5.386, 1.055, 20.565], [7.7, 1.886, 16.386], [5.199, 1.557, 22.63], [3.448, 6.855, 24.561], [5.472, 9.597, 19.664], [-0.102, 8.098, 20.902], [6.406, 2.846, 20.859], [1.705, 9.342, 22.802], [5.08, 3.921, 19.648], [4.78, 1.953, 18.882], [6.951, 4.416, 24.634], [3.805, 4.449, 18.044], [3.447, 4.413, 24.636], [-0.046, 8.225, 23.082], [5.199, 5.563, 24.2], [8.699, 4.082, 22.819], [9.158, 10.416, 18.706], [3.456, 9.651, 24.62], [8.703, 0.301, 24.208], [9.122, 1.192, 20.366], [5.198, 4.083, 22.824], [-0.047, 4.416, 24.628], [6.953, 8.222, 23.086], [1.615, 9.052, 20.387], [-0.05, 6.855, 24.554], [5.196, 6.81, 22.608], [0.067, 2.834, 20.958], [8.754, 7.068, 20.421], [5.208, 9.34, 22.805], [1.703, 6.815, 22.604], [0.022, 8.312, 15.344], [4.718, 5.207, 14.761], [6.948, 1.597, 24.591], [-0.045, 9.653, 24.62], [-0.048, 1.596, 24.581], [7.396, 9.643, 18.449], [3.455, 8.223, 23.083], [6.948, 6.856, 24.562], [8.878, 8.98, 14.735], [3.381, 8.24, 21.023], [8.934, 2.54, 18.962], [9.076, 5.273, 19.881], [8.695, 6.812, 22.604], [6.957, 9.652, 24.625], [4.365, 5.763, 20.111], [1.483, 2.544, 18.683], [6.988, 7.819, 21.076], [1.702, 5.563, 24.192], [7.792, 4.821, 15.869], [6.948, 2.969, 23.117], [7.299, 0.414, 20.297], [5.135, 7.614, 20.373], [8.7, 5.563, 24.194], [9.949, 4.082, 17.302], [1.348, 5.538, 19.143], [5.206, 0.301, 24.209], [1.706, 1.559, 22.628], [7.963, 3.638, 17.428], [8.703, 9.34, 22.802], [1.706, 0.301, 24.206], [7.866, 7.762, 18.738], [0.031, 4.094, 19.218], [3.019, 6.239, 18.435], [3.559, 2.835, 21.001], [4.63, 7.604, 18.364], [0.268, 1.971, 12.273], [9.146, 0.109, 11.256], [3.838, 9.8, 18.099], [3.315, 3.092, 10.987], [2.36, 6.158, 13.907], [6.698, 3.624, 13.952], [2.538, 0.432, 16.637], [10.272, 5.586, 15.3], [2.054, 8.37, 18.629], [5.921, 10.55, 17.208], [3.253, 2.603, 16.946], [-0.084, 1.07, 16.923], [2.322, 4.025, 15.442], [2.379, 8.94, 14.942], [6.537, 4.505, 18.443], [6.155, 6.687, 16.485]]}, "run_times": ["melt and quench of 2 cells with the learned potential PET-MAD, 64 runs (161 atoms): 1,944 to 5,264 s each on 4 vCPUs (AMD EPYC, Intel Xeon).", "r²SCAN relaxation in VASP, 128 runs (161 atoms): 1,142 to 6,429 s each on 16 vCPUs (AMD EPYC, Intel Xeon).", "HSE06 single point in VASP, 4 runs (161 atoms): 1,401 to 2,580 s each on 16 vCPUs (AMD EPYC)."]}